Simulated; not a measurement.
{"formula": "VPd3Cu2", "space_group": "P4/mmm", "property": "altermagnetism and spin splitting", "method": {"name": "r²SCAN", "program": "dft", "known_error": "Its classing of a given order agreed with a second analysis for all 137 antiferromagnets in our tests, so it is as sure as the calculated order and structure."}, "notes": ["In the calculated order, spins are opposed in half of the V–V pairs at 2.79 Å and in all at 3.95 Å. The real crystal's pattern can be another.", "The remaining notes are on the crystal's structure and ground state.", "r²SCAN can give a metal moments that are too large, or that the real one lacks, and can choose the wrong order."], "caution": "The crystal's structure or ground state is in some doubt; see the notes after the results.", "values": {"is_altermagnet": false, "largest_spin_moment_within_a_sphere_μB": 1.71}, "structure": {"cell": {"a": 2.791, "c": 10.522}, "sites": [["V", "1a", 0, 0, 0], ["Pd", "1d", 0.5, 0.5, 0.5], ["Pd", "2h", 0.5, 0.5, 0.1731], ["Cu", "2g", 0, 0, 0.3399]], "relaxed_in": "r²SCAN", "starting_structure": "a calculated one from the Alexandria database"}, "ground_state": {"method": "r²SCAN", "program": "dft", "energy_above_hull_meV_per_atom": 30, "magnetic_order": "antiferromagnetic"}, "notes_on_the_results": {"notes": ["It isn't an altermagnet, since a translation takes one spin's atoms to the other's, which makes the two spins' bands the same at every k-point. None of the orders that were searched is one.", "The remaining notes are on the crystal's structure and ground state.", "In its magnetic order, a distortion strains the crystal by up to 0.5%, which is averaged out in the structure that is given."]}}